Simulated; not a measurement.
{"formula": "AgBrCl6", "space_group": "P-1", "property": "spin–orbit splittings at the band edges", "method": {"name": "r²SCAN with spin–orbit coupling", "program": "dft", "known_error": "In our tests on 11 semiconductors with no atom heavier than tellurium, r²SCAN's split-off energies were typically 5% under the measured ones (in Carrier and Wei, arXiv:cond-mat/0403409), while its gaps are usually too narrow, and its spin splittings have had only one test against measurement (Sakano et al., arXiv:1205.3005)."}, "notes": ["The bands, and so the gap, were made self-consistent with spin–orbit coupling, with no atom moved.", "The crystal has an inversion, which with time reversal keeps every level twofold, so no band's spins are split.", "Coordinates of k are in the reciprocal axes of the conventional cell.", "The remaining notes are on the crystal's structure and ground state.", "r²SCAN+rVV10 puts Cu's and Ag's filled d levels too high, so such a compound's gap is typically 1 to 2 eV too narrow, and can close."], "caution": "The crystal's structure or ground state is in some doubt; see the notes after the results.", "values": {"r²SCAN_gap_without_the_coupling_eV": 0.74, "r²SCAN_gap_with_the_coupling_eV": 0.73, "valence_top_at": "zone-boundary point k = (0, 0.5, 0)", "conduction_bottom_at": "zone-boundary point k = (0.5, 0, 0)", "valence_spin_splitting_meV": 0, "valence_spin_splitting_coefficient_α_eV_Å": 0, "conduction_spin_splitting_meV": 0, "conduction_spin_splitting_coefficient_α_eV_Å": 0}, "structure": {"cell": {"a": 3.949, "b": 7.937, "c": 6.817, "alpha": 100.22, "beta": 86.48, "gamma": 75.19}, "sites": [["Ag", "1a", 0, 0, 0], ["Br", "1c", 0, 0.5, 0], ["Cl", "2i", 0.0451, 0.8856, 0.556], ["Cl", "2i", 0.3923, 0.1943, 0.9157], ["Cl", "2i", 0.2483, 0.5554, 0.7002]], "relaxed_in": "r²SCAN+rVV10", "starting_structure": "a calculated one from the Alexandria database"}, "ground_state": {"method": "r²SCAN+rVV10", "program": "dft", "energy_above_hull_meV_per_atom": 85, "magnetic_order": "none"}, "notes_on_the_results": {"notes": ["Without the coupling, neither edge is a threefold level that lies clear of the other bands, so no split-off energy is given.", "The remaining notes are on the crystal's structure and ground state.", "The crystal's relaxation moved far from the starting structure.", "The crystal's strongest bonds, judged by their lengths, formed chains before its relaxation, and now form a three-dimensional network."]}, "run_times": {"this_property": ["r²SCAN single point, 2 runs (8 atoms): 15 s (54 k-points) and 36 s (192 k-points) on 4 vCPUs (Intel Xeon).", "r²SCAN single point with band energies (8 atoms, 128 k-points, bands at 292 k-points): 12 s on 16 vCPUs (Intel Xeon).", "r²SCAN single point with band energies (8 atoms, 128 k-points, bands at 22 k-points): 15 s on 4 vCPUs (Intel Xeon).", "r²SCAN+SOC single point with band energies (8 atoms, 72 k-points, with a search for the band edges over many further k-points): 25 s on 16 vCPUs (Intel Xeon).", "Together these used 14 vCPU-minutes."]}}